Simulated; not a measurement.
{"formula": "Na2BeB2O5", "space_group": "C2/c", "property": "Bader charges", "method": {"name": "r²SCAN, with Bader's analysis of the density", "program": "our DFT code", "known_error": "In our tests on over 100 crystals, our DFT code's and VASP's mean charges of an element differed by 0.01 e in the median, and by about 0.3 e at most, in perchlorates, where our DFT code's match a calculation with all the electrons."}, "notes": ["A Bader charge is not an oxidation state: in a salt it's usually smaller, and in an alloy it also counts how the atoms share the space.", "Our own script averages the atoms' charges, and gives any maximum of the density on a bond between two like atoms of a non-metal or metalloid to those atoms.", "The remaining notes are on the crystal's structure and ground state.", "The gap in r²SCAN is typically 20 to 30% too narrow, by our tests."], "structure": {"cell": {"a": 5.782, "b": 8.143, "c": 8.868, "beta": 100.28}, "sites": [["Na", "8f", 0.0148, 0.1948, 0.0749], ["Be", "4e", 0, 0.7904, 0.25], ["B", "8f", 0.1652, 0.4928, 0.6768], ["O", "4e", 0, 0.4267, 0.25], ["O", "8f", 0.1559, 0.3277, 0.6588], ["O", "8f", 0.1697, 0.0888, 0.8722]], "relaxed_in": "r²SCAN", "starting_structure": "a measured one from the Crystallography Open Database"}, "values": {"mean_charges_e": {"Na": 0.89, "Be": 1.76, "B": 2.41, "O": -1.67}, "mean_basin_volumes_Å3": {"Na": 8.3, "Be": 1.4, "B": 1.6, "O": 16.3}}, "ground_state": {"method": "r²SCAN", "program": "our DFT code", "energy_above_hull_meV_per_atom": 0, "magnetic_order": "none"}, "run_times": {"this_property": ["Our DFT code, r²SCAN single point with Bader charges (20 atoms, 216 k-points): 8 s on 16 vCPUs (AMD EPYC)."]}}